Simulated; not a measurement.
{"formula": "BiHfIrO6", "space_group": "P-31c", "property": "electric field gradients and quadrupole couplings", "method": {"name": "r²SCAN", "program": "dft", "known_error": "These runs use the DFT code's usual PAW data, as the ground state did."}, "notes": ["Spin–orbit coupling is left out, which can move the gradients at and beside Bi, Hf and Ir. In our tests it moved some heavy elements' by next to nothing, and Bi's in Bi₂Se₃ by over half.", "The gradients are those of the magnetic state, whose order, uneven filling of the orbitals or slight distortion can give a site a gradient or an asymmetry that the structure's symmetry forbids. Where it makes a site's atoms differ, the largest is given. An NQR line leaves out the hyperfine field of that order, which would split it.", "The gradient at Ir depends on how its open d shell is filled, which spin–orbit coupling, left out here, can change. In our tests on four salts of Fe with nearly degenerate d orbitals, the splittings were mostly 1.6 to 3 times too large.", "The remaining notes are on the crystal's structure and ground state.", "Without a U, r²SCAN can turn an insulating oxide or halide with moments into a metal.", "The magnetic orders were compared without spin–orbit coupling, which is strong on Ir, and can change which is lowest.", "r²SCAN can give a metal moments that are too large, or that the real one lacks, and can choose the wrong order."], "caution": "Some of these results are doubtful; see the notes after them.", "structure": {"cell": {"a": 5.308, "c": 9.919}, "sites": [["Bi", "2b", 0, 0, 0], ["Hf", "2c", "1/3", "2/3", 0.25], ["Ir", "2d", "2/3", "1/3", 0.25], ["O", "12i", 0.0154, 0.3686, 0.639]], "relaxed_in": "r²SCAN", "starting_structure": "a calculated one from the Alexandria database"}, "values": {"sites": {"Bi": {"Vzz_1e21_V_per_m2": -8.97, "asymmetry": 0.0, "Vzz_axis": "along c", "isotope": "209Bi", "quadrupole_coupling_size_MHz": 91.6, "highest_NQR_line_MHz": 15.3}, "Hf": {"Vzz_1e21_V_per_m2": 11.5, "asymmetry": 0.0, "isotope": "177Hf", "quadrupole_coupling_size_MHz": 933, "highest_NQR_line_MHz": 200}, "Ir": {"Vzz_1e21_V_per_m2": 8.4, "asymmetry": 0.0, "isotope": "191Ir", "quadrupole_coupling_size_MHz": 166, "highest_NQR_line_MHz": 82.9}, "O": {"Vzz_1e21_V_per_m2": 8.17, "asymmetry": 0.36, "isotope": "17O", "quadrupole_coupling_size_MHz": 5.06, "highest_NQR_line_MHz": 1.48}}}, "ground_state": {"method": "r²SCAN", "program": "dft", "energy_above_hull_meV_per_atom": 107, "magnetic_order": "ferromagnetic"}, "notes_on_the_results": {"notes": ["The gradients are for atoms at rest. Vzz is the tensor's principal value of largest size. A coupling is the size of eQVzz/h, for the isotope's tabulated quadrupole moment Q (Stone, IAEA, INDC(NDS)-0833, 2021, and for Bi arXiv:2503.19488).", "By Löwdin's projections in the DFT code, Bi's p orbital along the axis of Vzz holds 0.51 electrons, and the two across it 0.48 each on average. These counts move charge from anions to cations, so they compare only between sites with like neighbours, and to about 0.03 electron. In our tests an imbalance of under 0.2 electron followed the gradient poorly.", "The gradient at Ir is less sure than the known error says.", "At Hf, Ir and O, a coarser mesh of k-points may change the gradient by up to a quarter, or by 0.04 × 10²¹ V/m² where it is small.", "The remaining notes are on the crystal's structure and ground state.", "The Ir ions lie on a symmetry axis and, by a rough count from the net moment, may have their d level partly filled. Uniform strains that split it led to no clearly lower state, but no run started from a Jahn–Teller distortion that alternates from ion to ion. So r²SCAN could have missed a gap that needs such a distortion, or an order of the orbitals or charges.", "Spin–orbit coupling takes the ground state's density of states at the Fermi level from 0.27 to 0.21 per eV per atom."]}, "run_times": {"this_property": ["r²SCAN single point with electric field gradients (18 atoms, 1,008 k-points, spin-polarised): 45 s on 16 vCPUs (Intel Xeon).", "r²SCAN single point with electric field gradients on a coarser k-mesh as a check (18 atoms, 500 k-points, spin-polarised): 76 s on 4 vCPUs (Intel Xeon).", "r²SCAN single point (18 atoms, 600 k-points, spin-polarised): 51 s on 16 vCPUs (AMD EPYC).", "Together these used 31 vCPU-minutes."]}}